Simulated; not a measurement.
{"formula": "AgAlGeTe4", "space_group": "I-4", "property": "lattice thermal conductivity", "of": {"temperature_K": 600}, "method": {"name": "the phonons' Boltzmann equation with three-phonon, four-phonon and isotope scattering, and wave-like tunnelling between branches, on forces from r²SCAN+rVV10", "program": "The DFT code, phono3py 4.13 and FourPhonon 1.3, with our own scripts for the force constants", "known_error": "In our test of r²SCAN near 300 K on 44 crystals that are bonded in three dimensions, it lay typically 13% above single crystals' measured values and 50% above polycrystals', and one in ten was off by a factor of 2."}, "notes": ["The crystal is taken as perfectly ordered, and any mixing of its elements on one kind of site, as in a solid solution, would usually lower the conductivity, and greatly if their masses differ widely.", "The conductivity is a mean over directions, for the perfect lattice as it is at 0 K, whether or not that survives to this temperature.", "The force constants were fitted to the forces in 206 randomly displaced supercells, with Born charges found by perturbation theory with r²SCAN.", "The strongest bonds set the cubic forces' share, which says little of a loosely held atom.", "The carriers' medians are weighted by the heat that each mode carries, and that of the free path needn't be the product of the other two. These medians follow whichever modes still carry the heat, so more scattering can raise them.", "Branches are counted from the lowest at each wavevector.", "The phonons' mesh has 1,694 wavevectors, and a listed mode's share of the heat is that of all its equivalent wavevectors together. The modes nearest Γ also stand for the longer waves that the mesh misses, so their shares, and those of the lowest frequencies, depend on the mesh. The four-phonon rates are sampled at random, so the lifetime and share of a mode that is scattered mostly that way can be far off.", "Tunnelling between branches is in the conductivity, and is left out of the shares of the heat and of the medians.", "Wavevectors q are in the reciprocal axes of the conventional cell.", "The values leave out spin–orbit coupling.", "The remaining notes are on the crystal's structure and ground state.", "r²SCAN+rVV10 puts Cu's and Ag's filled d levels too high, so such a compound's gap is typically 0.6 to 1.1 eV too narrow, and can close.", "With spin–orbit coupling a gap in r²SCAN+rVV10 is usually too narrow, so it needn't be nearer the real one than the gap without."], "values": {"conductivity_W_per_m_K": 1.2, "conductivity_by_axis_W_per_m_K": {"a": 1.2, "b": 1.2, "c": 1.2}, "isotopically_pure_conductivity_W_per_m_K": 1.2, "conductivity_in_100_nm_grains_W_per_m_K": 0.85, "frequency_below_which_heat_is_carried_in_100_nm_grains_cm-1": {"50%": 31, "90%": 59}, "percent_of_heat_by_the_lowest_three_branches_in_100_nm_grains": 83, "lattice_thermal_diffusivity_mm2_per_s": 0.88, "isochoric_heat_capacity_MJ_per_m3_K": 1.32, "heat_carriers": {"median_free_path_nm": 31, "median_speed_km_per_s": 1.7, "median_lifetime_ps": 17, "percent_of_heat_capacity_that_carries_half_the_heat": 0.8}, "frequency_below_which_heat_is_carried_cm-1": {"50%": 27, "90%": 51}, "percent_of_heat_by_frequency_cm-1": {"0 to 10": 5, "10 to 20": 25, "20 to 30": 29, "30 to 40": 24, "40 to 50": 6, "50 to 60": 4, "60 to 70": 3, "over 70": 4}, "percent_of_heat_by_branch": {"1": 34, "2": 30, "3": 24, "4": 2, "5": 2, "6": 2, "7 to 21": 6}, "modes_that_carry_the_most_heat": [{"branch": 3, "at": "q = (1/11, 0, 1/7)", "equivalent_wavevectors": 8, "frequency_cm-1": 21, "speed_km_per_s": 3.2, "lifetime_ps": 25, "percent_of_heat": 3.3}, {"branch": 3, "at": "q = (1/11, 0, 0)", "equivalent_wavevectors": 4, "frequency_cm-1": 15, "speed_km_per_s": 2.9, "lifetime_ps": 40, "percent_of_heat": 2.9}, {"branch": 1, "at": "q = (1/11, 0, 1/7)", "equivalent_wavevectors": 8, "frequency_cm-1": 9, "speed_km_per_s": 1.4, "lifetime_ps": 100, "percent_of_heat": 2.8}, {"branch": 2, "at": "q = (1/11, 0, 0)", "equivalent_wavevectors": 4, "frequency_cm-1": 11, "speed_km_per_s": 2.0, "lifetime_ps": 68, "percent_of_heat": 2.3}, {"branch": 1, "at": "q = (1/11, 0, 0)", "equivalent_wavevectors": 4, "frequency_cm-1": 10, "speed_km_per_s": 2.1, "lifetime_ps": 63, "percent_of_heat": 2.3}, {"branch": 3, "at": "q = (0, 0, 1/7)", "equivalent_wavevectors": 2, "frequency_cm-1": 12, "speed_km_per_s": 3.0, "lifetime_ps": 74, "percent_of_heat": 2.1}, {"branch": 3, "at": "q = (1/11, 1/11, 1/7)", "equivalent_wavevectors": 8, "frequency_cm-1": 28, "speed_km_per_s": 3.1, "lifetime_ps": 17, "percent_of_heat": 2.0}, {"branch": 2, "at": "q = (1/11, 0, 1/7)", "equivalent_wavevectors": 8, "frequency_cm-1": 14, "speed_km_per_s": 2.1, "lifetime_ps": 33, "percent_of_heat": 1.8}], "heat_capacity_weighted_anharmonic_linewidth_percent_of_frequency": 3.8, "that_linewidth_without_four_phonon_scattering_percent": 2.1, "cubic_forces_at_classical_thermal_displacements_percent_of_harmonic": 28, "four_phonon_percent_of_heat_carrying_phonons_scattering": 21, "tunnelling_percent_of_conductivity": 7}, "structure": {"cell": {"a": 6.124, "c": 11.541}, "sites": [["Ag", "2a", 0, 0, 0], ["Al", "2c", 0, 0.5, 0.25], ["Ge", "2b", 0, 0, 0.5], ["Te", "8g", 0.2221, 0.2534, 0.6381]], "relaxed_in": "r²SCAN+rVV10", "starting_structure": "a calculated one, made by putting other elements into a structure from the Materials Project or the Crystallography Open Database and relaxing it with the learned potential PET-OMat"}, "ground_state": {"method": "r²SCAN+rVV10", "program": "dft", "energy_above_hull_meV_per_atom": 0, "magnetic_order": "none"}, "notes_on_the_results": {"notes": ["The conductivity would be 29% higher without four-phonon scattering, and unchanged in the relaxation-time approximation.", "Our own correction for the longest sound waves, which phono3py's mesh samples poorly, gives 10% of the conductivity.", "The grains' walls are taken to scatter every phonon. The conductivity in grains includes 0.08 W/(m K) of tunnelling, which was calculated again with the walls' scattering added to the modes' widths.", "Tunnelling isn't calculated again for the mean values without four-phonon scattering and with one isotope of each element, but is held at 0.08 W/(m K).", "By the fitted force constants, the lowest optical mode at Γ is 45 cm⁻¹, moving the atoms mostly perpendicular to c, with 63% of its kinetic energy on Te and 33% on Ag; and the lowest mode of the waves that double the cell, at q = (1/2, 1/2, 0), is 34 cm⁻¹, moving the atoms mostly perpendicular to c, with 50% of its kinetic energy on Te and 41% on Ag. Under 40 cm⁻¹ the fit can be off by tens of cm⁻¹, and can hide a weak instability. A mode can be low because its atoms are heavy, so these shares needn't show which atom is held most loosely.", "A separate calculation of its harmonic spectrum, by frozen waves, found no imaginary mode at its own wavevectors."]}, "run_times": {"this_property": ["Drawing of randomly displaced supercells: 1 s on 4 vCPUs (AMD EPYC).", "r²SCAN+rVV10 single point, 156 runs: from 7 s (28 atoms, 2×2×2 k-mesh) to 21 s (28 atoms, 12 k-points) on 16 vCPUs (AMD EPYC), summing to 30 min.", "r²SCAN+rVV10 single point, 54 runs (21 atoms): from 14 s (9 k-points) to 26 s (12 k-points) on 4 vCPUs (AMD EPYC), summing to 18 min.", "r²SCAN DFPT permittivity and Born charges with their ground state (7 atoms, 5×5×5 k-mesh, further k-points of its own for the field's response): 94 s on 4 vCPUs (AMD EPYC 9R45).", "phono3py and FourPhonon, phonon Boltzmann transport with three-phonon scattering and randomly sampled four-phonon processes, after a fit of force constants to given forces (7 atoms, 1,694 three-phonon q-points): 4.9 min on 16 vCPUs (AMD EPYC).", "Together these used 10 vCPU-hours."]}}